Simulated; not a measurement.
{"formula": "La2Ti3O9", "space_group": "P-1", "property": "dielectric response", "method": {"name": "r²SCAN perturbation theory, at 0 K", "program": "dft", "known_error": "In our tests against measurements, in r²SCAN, electronic permittivities under 5, in transition metals' compounds, were typically 10% off (4 crystals), and static ones from 20 to 40 were 16% off (20, mostly measured at room temperature)."}, "notes": ["The indices and the reflectance, at normal incidence, hold well below the gap and above the vibrations, and the polarisability is by Clausius and Mossotti's relation. A single permittivity is a mean over directions, and the single index and the reflectance follow from the mean electronic permittivity. The principal indices are listed lowest first, and the birefringence is their spread.", "Tensors have x along a and y in the plane of a and b, and a Born tensor is that of the atom at its site's listed position, with a row for each direction of the field. An element's sites are numbered in the structure's order.", "The listed frequencies are harmonic, at Γ and transverse, with each degenerate set given once. Stability away from Γ wasn't calculated.", "The remaining notes are on the crystal's structure and ground state.", "In a wide-gap oxide of Ti, V, Nb, Ta, Mo or W, the gap in r²SCAN is typically 0 to 15% below the measured edge of absorption, by our tests."], "caution": "Some of these results are doubtful; see the notes after them.", "values": {"static_permittivity": 27.3, "electronic_permittivity": 4.7, "ionic_permittivity": 22.6, "refractive_index": 2.17, "principal_refractive_indices": [2.085, 2.195, 2.22], "birefringence": 0.135, "reflectance_below_the_gap": 0.136, "electronic_polarisability_Å3_per_formula_unit": 24.4, "static_permittivity_tensor": [[31.4, 2.8, -1.2], [2.8, 21.6, 2.7], [-1.2, 2.7, 28.9]], "electronic_permittivity_tensor": [[4.88, 0.08, -0.03], [0.08, 4.4, -0.14], [-0.03, -0.14, 4.81]], "born_charges_e": [{"site": "La1", "mean": 4.41, "tensor": [[4.58, -0.18, 0.08], [-0.1, 4.24, 0.26], [-0.23, 0.3, 4.43]]}, {"site": "La2", "mean": 4.57, "tensor": [[4.3, 0.1, -0.33], [-0.09, 4.58, -0.53], [-0.07, -0.6, 4.84]]}, {"site": "Ti1", "mean": 5.25, "tensor": [[6.33, 0.17, 0.06], [0.06, 4.02, -0.6], [-0.09, -0.78, 5.39]]}, {"site": "Ti2", "mean": 4.21, "tensor": [[4.57, 0.43, -0.02], [0.72, 3.77, -0.27], [0.16, 0.06, 4.3]]}, {"site": "Ti3", "mean": 4.6, "tensor": [[4.67, 0.04, -0.02], [-0.07, 4.22, -0.02], [-0.07, -0.07, 4.9]]}, {"site": "O1", "mean": -2.4, "tensor": [[-3.55, -0.23, -0.1], [0.02, -2.01, -0.13], [0, -0.06, -1.64]]}, {"site": "O2", "mean": -2.69, "tensor": [[-3.1, -0.01, -0.97], [0.03, -2.06, 0.01], [-0.91, -0.01, -2.91]]}, {"site": "O3", "mean": -2.55, "tensor": [[-2.6, 0.29, 1.18], [0.13, -1.76, 0.79], [1.08, 0.83, -3.27]]}, {"site": "O4", "mean": -2.5, "tensor": [[-2.11, -0.78, -0.22], [-0.76, -1.85, -0.83], [-0.23, -1.04, -3.55]]}, {"site": "O5", "mean": -2.57, "tensor": [[-2.84, 0.07, 0.06], [0.07, -2.06, 0.53], [0.09, 0.6, -2.8]]}, {"site": "O6", "mean": -2.52, "tensor": [[-2.54, 0.69, -0.83], [0.5, -1.61, 0.72], [-0.74, 0.63, -3.41]]}, {"site": "O7", "mean": -2.45, "tensor": [[-1.87, -0.44, -0.12], [-0.39, -3.47, 0.88], [-0.17, 0.97, -2.0]]}, {"site": "O8", "mean": -2.67, "tensor": [[-3.15, -0.39, 1.15], [-0.33, -2.15, 0.25], [1.09, 0.3, -2.72]]}, {"site": "O9", "mean": -2.7, "tensor": [[-2.69, 0.24, 0.09], [0.18, -3.85, -1.06], [0.09, -1.13, -1.56]]}], "infrared_active_frequencies_cm-1": [60, 72, 96, 108, 115, 127, 134, 140, 171, 178, 191, 193, 205, 232, 235, 248, 277, 296, 313, 342, 350, 366, 373, 389, 398, 414, 423, 464, 489, 514, 537, 573, 581, 624, 688, 715, 751, 792, 840], "permittivity_that_each_adds": [1.71, 2.61, 2.64, 0.58, 0.18, 2.11, 1.43, 0.08, 0.82, 1.61, 1.4, 0.92, 0.25, 0.14, 0.13, 0.23, 0.27, 0.07, 0.05, 0.21, 0.65, 0.01, 0.31, 0.75, 0.5, 0.05, 0.42, 0.02, 0.11, 0.56, 0.62, 0.1, 0.62, 0.06, 0.21, 0.02, 0.04, 0.13, 0.01], "other_optical_frequencies_cm-1": [55, 75, 85, 87, 101, 108, 118, 140, 150, 159, 178, 190, 204, 211, 226, 241, 268, 277, 290, 304, 308, 319, 327, 354, 381, 398, 424, 441, 459, 473, 490, 494, 498, 547, 562, 611, 650, 671, 741, 756, 815, 826], "highest_polar_longitudinal_frequency_cm-1": 871}, "measured": ["Measured on La0.6667TiO3 (alloy, perovskite): static permittivity 130 (ceramic, at 1 MHz, approximate value)."], "structure": {"cell": {"a": 5.839, "b": 7.977, "c": 8.858, "alpha": 108.43, "beta": 107.52, "gamma": 90.92}, "sites": [["La", "2i", 0.1206, 0.1924, 0.2147], ["La", "2i", 0.1937, 0.8171, 0.4193], ["Ti", "2i", 0.2378, 0.5218, 0.0058], ["Ti", "2i", 0.343, 0.4946, 0.6566], ["Ti", "2i", 0.424, 0.078, 0.8505], ["O", "2i", 0.005, 0.6703, 0.0555], ["O", "2i", 0.1191, 0.0055, 0.6908], ["O", "2i", 0.1572, 0.5655, 0.7953], ["O", "2i", 0.1448, 0.3072, 0.4988], ["O", "2i", 0.286, 0.9958, 0.0018], ["O", "2i", 0.3457, 0.5408, 0.2395], ["O", "2i", 0.4222, 0.6771, 0.6017], ["O", "2i", 0.4217, 0.9757, 0.3115], ["O", "2i", 0.4449, 0.3241, 0.9324]], "relaxed_in": "r²SCAN", "starting_structure": "a calculated one from the Materials Project"}, "ground_state": {"method": "r²SCAN", "program": "dft", "energy_above_hull_meV_per_atom": 46, "magnetic_order": "none"}, "notes_on_the_results": {"notes": ["The k-mesh may be coarse for the vibrations. It wasn't refined further, since a small error in their forces would change the static permittivity by under 4%.", "Of the 22.6 that the ions add to the mean permittivity, 2.64 comes from the vibration at 96 cm⁻¹ (kinetic energy 44% La, 40% O and 16% Ti), 2.61 from that at 72 cm⁻¹ (55% O, 34% La and 11% Ti) and 2.11 from that at 127 cm⁻¹ (39% Ti, 31% O and 30% La). The lowest vibration that adds 0.1 or more is at 60 cm⁻¹ (72% La and 20% O), and adds 1.71. The polar vibrations' mean frequency, weighted by what each adds and taken over inverse squares, is 114 cm⁻¹.", "The lowest optical vibration's kinetic energy is 83% La and 12% O, and the highest one's 91% O.", "The structure's symmetry forbids piezoelectricity.", "The remaining notes are on the crystal's structure and ground state.", "Another structure of this formula, one from the Materials Project in space group C2, lies 16 meV per atom below the crystal."]}, "run_times": {"this_property": ["r²SCAN DFPT Γ-point phonons, permittivity and Born charges with their ground state (28 atoms, 36 k-points, further k-points of its own for the field's response): 4.2 min on 16 vCPUs (Intel Xeon)."]}}